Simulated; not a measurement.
{"formula": "Ra2UTiO6", "space_group": "I4/mmm", "property": "orbital make-up of the electronic states", "method": {"name": "r²SCAN+U (U = 1 eV on uranium and 1.4 eV on Ti), with Löwdin's projections of the states", "program": "dft", "known_error": "We haven't tested it with a U on an f shell, and without a U another choice of orbitals often changes a share by 10 to 60% of itself, and typically moves a centre by 0.1 eV, or by 0.3 for an early metal's d and 0.7 for a metal's p."}, "notes": ["The DFT code projects the states on free atoms' orbitals, made orthogonal by Löwdin's method, and our own script averages over energy, so counts and shares are approximate.", "A shell's centre is the mean energy of the middle 80% of its filled states, over all its element's atoms, and its marks are the means around their 10% and 90% points. Its count includes its share of the bonds, so a formally empty shell has one too.", "What a shell has below the lowest energy that is counted, as in the 2s bands of N, O and F, is left out, so its count can be short.", "Energies are from the valence-band top, and states are counted down to −12 eV. A shell may have gaps between its marks, so its centre is a mean and needn't be a level. Weight in a distant band can pull a mark far out, and the centre too.", "The U lowers the filled states of the shell that it acts on and raises the empty ones, so these figures depend on its size.", "In reality the 5f states of U are much changed by spin–orbit coupling and by correlation, which are left out, so their figures are only a rough guide.", "The shares of the highest filled and the lowest empty state are means over any states that are degenerate with them. Those within 0.3 eV can differ, since a flatter band nearby can outweigh that state.", "The rest of the states lies in shells that aren't named, such as most elements' outer s, or in no orbital, as between the atoms. Most metals' empty p shells aren't projected on, so their neighbours' counts and shares take in part of that weight.", "The empty d shell of Ra is projected on for the shares, and not for the counts.", "The d shells of Ra and U are wide enough to take in part of the neighbours' states, so their weight in the filled states can be too high.", "The remaining notes are on the crystal's structure and ground state.", "Nearly all the compounds of Ra from which the hull is built are copies of like elements' compounds, so a missing competing phase is likelier than usual.", "The ground state's moments on uranium are the spins alone, without the orbital moments that spin–orbit coupling brings. The real moments on uranium, and their order, may be quite different, or they may vanish.", "In our tests on oxides, the gap in r²SCAN with a U missed measured ones by 0.5 eV on average, and was about as often too wide as too narrow.", "With spin–orbit coupling a gap in r²SCAN+U is usually too narrow, so it needn't be nearer the real one than the gap without.", "r²SCAN+U can choose the wrong magnetic order, or give one to a crystal that really has none."], "caution": "The crystal's structure or ground state is in some doubt; see the notes after the results.", "values": {"filled_shells": {"U 6d": {"electrons_per_atom": 1.8, "centre_eV": -5.11, "lower_mark_eV": -9.3, "upper_mark_eV": -4.0}, "U 5f": {"electrons_per_atom": 2.6, "centre_eV": -2.8, "lower_mark_eV": -4.5, "upper_mark_eV": -1.2}, "Ti 3d": {"electrons_per_atom": 2.1, "centre_eV": -2.92, "lower_mark_eV": -5.5, "upper_mark_eV": 0.0}, "O 2p": {"electrons_per_atom": 5.0, "centre_eV": -4.02, "lower_mark_eV": -5.5, "upper_mark_eV": -2.7}}, "shares_within_0.3_eV_of_the_valence_band_top_percent": {"Ti 3d": 78, "O 2p": 12, "U 5f": 6, "U 6d": 2, "Ra 6d": 1, "the rest": 1}, "shares_within_0.3_eV_of_the_conduction_band_bottom_percent": {"U 5f": 67, "Ti 3d": 23, "O 2p": 5, "Ra 6d": 2, "U 6d": 2, "the rest": 2}, "shares_of_the_highest_filled_state_percent": {"Ti 3d": 80, "O 2p": 12, "U 5f": 5, "U 6d": 2, "Ra 6d": 1, "the rest": 1}, "shares_of_the_lowest_empty_state_percent": {"U 5f": 66, "Ti 3d": 27, "O 2p": 3, "Ra 6d": 2, "the rest": 2}}, "structure": {"cell": {"a": 6.063, "c": 8.434}, "sites": [["Ra", "4d", 0, 0.5, 0.25], ["U", "2a", 0, 0, 0], ["Ti", "2b", 0, 0, 0.5], ["O", "4e", 0, 0, 0.2624], ["O", "8h", 0.2498, 0.2498, 0]], "relaxed_in": "r²SCAN+U (U = 1 eV on uranium and 1.4 eV on Ti)", "starting_structure": "a guess, made by putting other elements into another crystal's structure, with its cell estimated from like compounds, by learned potentials and a fit to DFT's volumes"}, "ground_state": {"method": "r²SCAN+U", "program": "dft", "energy_above_hull_meV_per_atom": 0, "magnetic_order": "antiferromagnetic"}, "notes_on_the_results": {"notes": ["The remaining notes are on the crystal's structure and ground state.", "The crystal's relaxation began in space group Fm-3m with 10 atoms in the primitive cell, and didn't keep that symmetry.", "The electrons with a U may settle in several states, and this is the lowest that a search found in this cell. An order of f orbitals can distort a crystal far more here than it really does."]}, "run_times": {"this_property": ["r²SCAN+U single point with density of states, 2 runs (20 atoms, 48 k-points, 567-point k-mesh for the density of states, spin-polarised): 71 to 80 s each on 16 vCPUs (Intel Xeon).", "Of these, the runs added for the analysis of the shells (methods run: r²SCAN+U) used 19 vCPU-minutes.", "Of these, the runs added for the analysis of the band edges (methods run: r²SCAN+U) used 21 vCPU-minutes.", "A calculation may also rest on runs that weren't added for it."]}}